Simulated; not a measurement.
{"formula": "KMn3FeO8", "space_group": "Cm", "property": "band gap", "method": {"name": "HSE06, without phonons or spin–orbit coupling", "program": "dft", "known_error": "In our tests on 44 magnetic insulators of 3d metals, HSE06 missed the measured gap, mostly an edge of absorption, by 0.7 eV on average, and was usually too wide."}, "notes": ["Whether the gap is direct is judged in the zone of the magnetic cell, which is twice as large as the crystal's primitive cell and folds its bands.", "Excitations within a partly filled d shell can absorb light far below this gap.", "The remaining notes are on the crystal's structure and ground state.", "r²SCAN+U can choose the wrong magnetic order, or give one to a crystal that really has none."], "values": {"band_gap_eV": 2.7, "gap_type": "direct", "least_direct_gap_eV": 2.7, "sizes_of_the_largest_moments_within_atomic_spheres_μB": {"Fe": 3.97, "Mn": 2.62, "O": 0.23}}, "structure": {"cell": {"a": 13.709, "b": 2.905, "c": 9.698, "beta": 133.51}, "sites": [["K", "2a", 0, 0, 0], ["Mn", "2a", 0.1493, 0, 0.4765], ["Mn", "2a", 0.3378, 0, 0.1843], ["Mn", "2a", 0.8543, 0, 0.5216], ["Fe", "2a", 0.6638, 0, 0.8151], ["O", "2a", 0.035, 0, 0.7181], ["O", "2a", 0.3049, 0, 0.9626], ["O", "2a", 0.3503, 0, 0.3947], ["O", "2a", 0.3398, 0, 0.6397], ["O", "2a", 0.6579, 0, 0.3522], ["O", "2a", 0.6588, 0, 0.6078], ["O", "2a", 0.7141, 0, 0.0741], ["O", "2a", 0.9614, 0, 0.2897]], "relaxed_in": "r²SCAN+U (U = 1.7 eV on Mn and 2.5 eV on Fe)", "starting_structure": "a guess, made by putting other elements into another crystal's structure, and relaxing or resizing it with learned potentials"}, "ground_state": {"method": "r²SCAN+U", "program": "dft", "energy_above_hull_meV_per_atom": 0, "band_gap_eV": 1.64, "magnetic_order": "antiferromagnetic"}, "run_times": {"this_property": ["HSE06 single point with band energies (26 atoms, 40 k-points, bands at 5 k-points, spin-polarised): 63 s on 16 vCPUs (AMD EPYC)."]}}